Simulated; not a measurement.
{"formula": "Zr2TiPd4As4", "space_group": "Pm", "property": "relaxed structure and formation energy", "method": {"name": "r²SCAN", "program": "dft", "known_error": "On compounds other than oxides and halides in our tests, it missed measured formation enthalpies by 0.06 eV per atom and volumes by 1.6% on average. Its competing phases and elements may have used any of our builds. Put on one zero, their energies agreed within 0.13 meV per atom in nine of ten, but about one magnetic run in fifty ended in another state."}, "notes": ["A learned potential took the relaxation's first steps, and DFT finished it. No distortion of lower symmetry was looked for, except any that an order of spins or orbitals brings, so the crystal may be unstable against one.", "The hull is built from a list of measured and predicted phases of these elements, in the same method. Most of those were relaxed by a learned potential and then loosely by DFT, which in a few left the potential's cell as it was.", "In our tests the cohesive energies of 22 transition metals missed by 0.4 eV per atom on average, and a compound carries its elements' errors in proportion.", "The states at the Fermi level are averaged over about 0.1 eV.", "A label such as Zr1 counts that element's sites, in the structure's order.", "Our list of phases has no other structure of this formula, so none was compared."], "values": {"formation_energy_eV_per_atom": -0.854, "energy_above_hull_meV_per_atom": 18, "cohesive_energy_eV_per_atom": 4.85, "band_gap_eV": 0.0, "states_at_fermi_level_per_eV_per_atom": 0.14, "unenhanced_sommerfeld_coefficient_mJ_per_K2_per_mol_of_atoms": 0.33, "density_g_per_cm3": 8.1, "volume_Å3_per_atom": 17.8, "magnetic_order": "none", "dimensions_of_bonding": 3, "is_polar": true, "nearest_neighbours_Å": {"Pd–As": 2.43, "Zr–As": 2.66, "Ti–As": 2.68}, "neighbours": {"Zr1": "5 As (1 at 2.66, 2 at 2.70 and 2 at 2.88 Å), 6 Pd at 3.01 to 3.29 Å and 2 Zr at 3.45 and 3.50 Å", "Zr2": "5 As (1 at 2.73, 2 at 2.75 and 2 at 2.86 Å), 6 Pd at 2.94 to 3.22 Å, 2 Zr at 3.45 and 3.50 Å and 2 Ti at 3.48 Å", "Ti": "5 As (2 at 2.68, 1 at 2.75 and 2 at 2.82 Å), 6 Pd at 2.90 to 3.16 Å and 2 Zr at 3.48 Å", "Pd1 and Pd2": "4 As at 2.43 to 2.73 Å, 2 Pd at 2.78 to 2.89 Å, 2 Ti at 2.93 to 3.05 Å and 2 Zr at 2.94 to 3.29 Å [PdAs₄ tetrahedron, uneven bonds, angles 95 to 117°]", "Pd3 and Pd4": "4 As at 2.51 to 2.71 Å, 2 Pd at 2.78 to 2.89 Å, 4 Zr at 3.00 to 3.06 Å and 1 Ti at 2.90 to 3.16 Å [PdAs₄ tetrahedron, angles 94 to 119°]", "As1 and As2": "4 Pd at 2.43 to 2.73 Å, 2 Ti at 2.68 to 2.82 Å and 1 Zr at 2.66 to 2.73 Å", "As3": "4 Pd (2 at 2.54, 1 at 2.57 and 1 at 2.71 Å) and 4 Zr (2 at 2.70 and 2 at 2.86 Å)", "As4": "4 Pd (2 at 2.49, 1 at 2.55 and 1 at 2.70 Å), 1 Ti at 2.75 Å and 4 Zr (2 at 2.75 and 2 at 2.88 Å)"}, "shortest_distances_of_other_pairs_Å": {"Ti–Ti": 3.88}, "lowest_mixture_of_other_formulas": [{"formula": "Zr3Pd4As4", "space_group": "Pm", "share_of_atoms": 0.63, "formation_energy_eV_per_atom": -0.934, "structure_is_from": "OQMD"}, {"formula": "TiAs", "space_group": "P6_3/mmc", "share_of_atoms": 0.182, "formation_energy_eV_per_atom": -1.06, "structure_is_from": "the Materials Project"}, {"formula": "Pd5As2", "space_group": "P6_3", "share_of_atoms": 0.118, "formation_energy_eV_per_atom": -0.376, "structure_is_by_analogy": true}, {"formula": "ZrPd5As", "space_group": "P4/mmm", "share_of_atoms": 0.071, "formation_energy_eV_per_atom": -0.662, "structure_is_from": "Alexandria"}], "energy_above_that_mixture_meV_per_atom": 18}, "structure": {"cell": {"a": 6.617, "b": 3.879, "c": 7.631, "beta": 90.72}, "sites": [["Zr", "1a", 0, 0, 0], ["Zr", "1a", 0.498, 0, 0.1384], ["Ti", "1b", 0.5742, 0.5, 0.5124], ["Pd", "1a", 0.4096, 0, 0.7595], ["Pd", "1a", 0.8961, 0, 0.3858], ["Pd", "1b", 0.1875, 0.5, 0.2659], ["Pd", "1b", 0.678, 0.5, 0.8821], ["As", "1a", 0.3018, 0, 0.4517], ["As", "1a", 0.804, 0, 0.6932], ["As", "1b", 0.2752, 0.5, 0.939], ["As", "1b", 0.7842, 0.5, 0.2039]], "relaxed_in": "r²SCAN", "before_relaxation": {"source": "a calculated one from the Open Quantum Materials Database", "space_group": "Pm", "cell": {"a": 6.611, "b": 3.91, "c": 7.687, "beta": 90.57}, "sites": [["Zr", "1a", 0, 0, 0], ["Zr", "1a", 0.4971, 0, 0.137], ["Ti", "1b", 0.5711, 0.5, 0.5079], ["Pd", "1a", 0.4078, 0, 0.7568], ["Pd", "1a", 0.8922, 0, 0.385], ["Pd", "1b", 0.1866, 0.5, 0.2659], ["Pd", "1b", 0.6791, 0.5, 0.8778], ["As", "1a", 0.2988, 0, 0.4499], ["As", "1a", 0.8052, 0, 0.6921], ["As", "1b", 0.2768, 0.5, 0.9375], ["As", "1b", 0.7843, 0.5, 0.2006]]}}, "notes_on_the_results": {"notes": ["Through its 5 As, Zr1 shares edges with 4 Zr and 6 Pd, and corners with 4 Zr (Zr–As–Zr 136 to 138°), 4 Ti and 8 Pd. Through its 5 As, Zr2 shares edges with 4 Zr, 2 Ti and 6 Pd, and corners with 4 Zr (Zr–As–Zr 136 to 138°) and 8 Pd. Through its 5 As, Ti shares edges with 2 Zr, 2 Ti and 6 Pd, and corners with 4 Zr and 8 Pd. Through its 4 As, Pd1 shares edges with 2 Zr, 2 Ti and 2 Pd, and corners with 6 Zr and 8 Pd (Pd–As–Pd 99 to 129°). Through its 4 As, Pd2 shares edges with 2 Zr, 2 Ti and 2 Pd, and corners with 6 Zr, 2 Ti and 8 Pd (Pd–As–Pd 102 to 129°). Through their 4 As, Pd3 and Pd4 each share edges with 4 Zr, 1 Ti and 2 Pd, and corners with 2 Zr, 3 Ti and 8 Pd (Pd–As–Pd 98 to 129°).", "The formation energy is relative to ω-Zr (lower in r²SCAN than its usual form), ω-Ti (lower in r²SCAN than its usual form), fcc Pd (ferromagnetic in r²SCAN, unlike the real metal; the moments lower that metal by about 10 meV per Pd atom) and black As (not its usual form).", "No lower state came from starting with parallel or opposed spins.", "It has no gap, as the valence and conduction bands overlap, by at least 0.30 eV."]}, "run_times": {"relaxation_and_ground_state": ["The learned potential PET-MAD, first guess at the structure, which DFT may not use (11 atoms): 10 s on 4 vCPUs (AMD EPYC).", "r²SCAN single point, 5 runs (11 atoms): from 18 s (168 k-points, light settings) to 28 s (54 k-points, spin-polarised) on 4 vCPUs (AMD EPYC), summing to 1.8 min.", "r²SCAN single point, 8 runs: from 13 s (11 atoms, 168 k-points, spin-polarised, light settings) to 37 s (22 atoms, 90 k-points, spin-polarised, light settings) on 16 vCPUs (AMD EPYC), summing to 3.1 min.", "r²SCAN relaxation (11 atoms, 200 k-points, 5 steps): 26 s on 16 vCPUs (AMD EPYC).", "r²SCAN single point with band energies, 4 runs (11 atoms, 216 k-points): from 14 s (bands at 35 k-points) to 65 s (bands at 1,081 k-points) on 16 vCPUs (AMD EPYC), summing to 2.1 min.", "Together these used 98 vCPU-minutes."]}}